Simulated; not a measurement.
{"formula": "CaLaAu2", "space_group": "Amm2", "property": "electric field gradients and quadrupole couplings", "method": {"name": "r²SCAN", "program": "dft", "known_error": "These runs use's own PAW data, which differ from the ground state's."}, "notes": ["The gradients are for atoms at rest. Vzz is the tensor's principal value of largest size. A coupling is the size of eQVzz/h, for the isotope's tabulated quadrupole moment Q (Stone, IAEA, INDC(NDS)-0833, 2021). A site's number counts its element's sites in the structure's order.", "Spin–orbit coupling is left out, which can move the gradients at and beside Au. In our tests it moved some heavy elements' by next to nothing, and Bi's in Bi₂Se₃ by over half."], "caution": "Some of these results are doubtful; see the notes after them.", "values": {"sites": {"Ca": {"Vzz_1e21_V_per_m2": -0.7, "asymmetry": 0.43, "isotope": "43Ca", "quadrupole_coupling_size_MHz": 0.688, "highest_NQR_line_MHz": 0.145}, "La": {"Vzz_1e21_V_per_m2": 1.7, "asymmetry": 0.57, "isotope": "139La", "quadrupole_coupling_size_MHz": 8.48, "highest_NQR_line_MHz": 1.76}, "Au1": {"Vzz_1e21_V_per_m2": 18.6, "asymmetry": 0.25, "Vzz_axis": "along b", "isotope": "197Au", "quadrupole_coupling_size_MHz": 246, "highest_NQR_line_MHz": 124}, "Au2": {"Vzz_1e21_V_per_m2": -14.6, "asymmetry": 0.22, "Vzz_axis": "along a", "isotope": "197Au", "quadrupole_coupling_size_MHz": 193, "highest_NQR_line_MHz": 97.1}}}, "structure": {"cell": {"a": 4.756, "b": 4.009, "c": 11.114}, "sites": [["Ca", "2a", 0, 0, 0], ["La", "2b", 0.5, 0, 0.2726], ["Au", "2a", 0, 0, 0.7217], ["Au", "2b", 0.5, 0, 0.5524]], "relaxed_in": "r²SCAN", "starting_structure": "a calculated one from the Alexandria database"}, "ground_state": {"method": "r²SCAN", "program": "dft", "energy_above_hull_meV_per_atom": 10, "magnetic_order": "none"}, "notes_on_the_results": {"notes": ["By Löwdin's projections in the DFT code, Au1's d orbitals hold 9.62 electrons, and dxy + dx²−y² − (dxz + dyz)/2 − dz² is 0.00, with z along the axis of Vzz; Au2's d orbitals hold 9.64 electrons, and dxy + dx²−y² − (dxz + dyz)/2 − dz² is −0.02, with z along the axis of Vzz. These counts move charge from anions to cations, so they compare only between sites with like neighbours, and to about 0.03 electron. A positive imbalance makes Vzz more positive, but uneven p orbitals, which aren't counted, often outweigh it.", "The gradient at Au1 and Au2 is less sure than the known error says. Those of linear gold(I) were 11 to 38% too small, and those of square-planar gold(III) up to 1.9 mm/s off, most of all where the measured one is near zero.", "At Ca and La, a coarser mesh of k-points may change the gradient by up to a quarter, or by 0.04 × 10²¹ V/m² where it is small.", "The remaining notes are on the crystal's structure and ground state.", "The crystal lies 10 meV per atom above another structure of this formula, one built by analogy with a form of LaEuAu₂, in space group P2_1/m."]}, "run_times": {"this_property": ["r²SCAN single point with electric field gradients (4 atoms, 9,600 k-points): 2.0 min on 16 vCPUs (Intel Xeon).", "r²SCAN single point with electric field gradients on a coarser k-mesh as a check (4 atoms, 3,900 k-points): 2.8 min on 4 vCPUs (Intel Xeon).", "r²SCAN single point (4 atoms, 1,920 k-points): 81 s on 4 vCPUs (Intel Xeon).", "Together these used 49 vCPU-minutes."]}}